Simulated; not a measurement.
{"formula": "Na5CuO2(OH)2", "space_group": "Pnma", "property": "Bader charges", "method": {"name": "r²SCAN, with Bader's analysis of the density", "program": "our DFT code", "known_error": "In our tests on over 100 crystals, our DFT code's and VASP's mean charges of an element differed by 0.01 e in the median, and by about 0.3 e at most, in perchlorates, where our DFT code's match a calculation with all the electrons."}, "notes": ["A Bader charge is not an oxidation state: in a salt it's usually smaller, and in an alloy it also counts how the atoms share the space.", "Our own script averages the atoms' charges, and gives any maximum of the density on a bond between two like atoms of a non-metal or metalloid to those atoms.", "The remaining notes are on the crystal's structure and ground state.", "r²SCAN puts Cu's and Ag's filled d levels too high, so such a compound's gap is typically 0.8 to 1.5 eV too narrow, and can close."], "values": {"mean_charges_e": {"Na": 0.85, "Cu": 0.34, "O": -1.4, "H": 0.49}, "mean_basin_volumes_Å3": {"Na": 9.0, "Cu": 23.8, "O": 19.8, "H": 4.0}}, "structure": {"cell": {"a": 5.992, "b": 8.779, "c": 11.879}, "sites": [["Na", "4c", 0.0557, 0.25, 0.0424], ["Na", "4c", 0.4159, 0.25, 0.2295], ["Na", "4c", 0.4243, 0.25, 0.7033], ["Na", "8d", 0.2456, 0.0051, 0.3601], ["Cu", "4c", 0.0023, 0.25, 0.5244], ["O", "4c", 0.195, 0.25, 0.411], ["O", "4c", 0.2701, 0.25, 0.8786], ["O", "8d", 0.133, 0.0473, 0.1728], ["H", "8d", 0.2423, 0.0054, 0.1216]], "relaxed_in": "r²SCAN", "starting_structure": "a measured one from the Crystallography Open Database"}, "ground_state": {"method": "r²SCAN", "program": "our DFT code", "energy_above_hull_meV_per_atom": 0, "magnetic_order": "none"}, "run_times": {"this_property": ["Our DFT code, r²SCAN single point with Bader charges (48 atoms, 80 k-points): 32 s on 16 vCPUs (AMD EPYC)."]}}